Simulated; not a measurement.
{"formula": "NiThF6", "space_group": "Fm-3m", "property": "Bader charges", "method": {"name": "r²SCAN+U (U = 2.4 eV on Ni), with Bader's analysis of the density", "program": "our DFT code", "known_error": "In our tests on over 100 crystals, our DFT code's and VASP's mean charges of an element differed by 0.01 e in the median, and by about 0.3 e at most, in perchlorates, where our DFT code's match a calculation with all the electrons."}, "notes": ["A Bader charge is not an oxidation state: in a salt it's usually smaller, and in an alloy it also counts how the atoms share the space.", "Our own script averages the atoms' charges, and gives any maximum of the density on a bond between two like atoms of a non-metal or metalloid to those atoms.", "The values leave out spin–orbit coupling.", "The remaining notes are on the crystal's structure and ground state.", "In our tests on five chlorides and bromides, the gap in r²SCAN with a U was up to 1.5 eV too narrow. We have tested no fluoride, whose gap may be several eV too narrow.", "r²SCAN+U can choose the wrong magnetic order, or give one to a crystal that really has none."], "structure": {"cell": {"a": 8.466}, "sites": [["Ni", "4a", 0, 0, 0], ["Th", "4b", 0.5, 0.5, 0.5], ["F", "24e", 0.2362, 0, 0]], "relaxed_in": "r²SCAN+U (U = 2.4 eV on Ni)", "starting_structure": "a calculated one from the Alexandria database"}, "values": {"mean_charges_e": {"Ni": 1.55, "Th": 3.03, "F": -0.76}, "mean_basin_volumes_Å3": {"Ni": 8.8, "Th": 18.8, "F": 17.0}}, "ground_state": {"method": "r²SCAN+U", "program": "our DFT code", "energy_above_hull_meV_per_atom": 101, "magnetic_order": "antiferromagnetic"}, "notes_on_the_results": {"notes": ["The basins leave out 15% of the cell, where the density is under 0.001 electrons per bohr³."]}, "run_times": {"this_property": ["Our DFT code, r²SCAN+U single point with Bader charges (16 atoms, 256 k-points, spin-polarised): 12 s on 16 vCPUs (AMD EPYC)."]}}